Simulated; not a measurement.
{"step": "AlCl3* → AlCl2* + Cl*", "face": "Al₃Ta(110)", "about": "Part of a network of reactions for the thermal atomic layer deposition of Al3Ta on itself. The slab was cut from the crystal at rev-vdW-DF2's lattice (a = 3.846, c = 8.550 Å), and is 8.1 Å thick, with its lowest 57% of atoms held and Al outermost. In rev-vdW-DF2 it had the lowest surface energy of 23 endings of 9 low-index faces that aren't polar, each in its smallest cell, at chemical potentials midway between those of the film's equilibria with its two neighbouring solids. In rev-vdW-DF2's tests of this slab with Cl, CO and an adatom, a finer k-mesh than the energies' moved an energy of adsorption by up to 0.01 eV (0.7%), a wider cell (where the site was the same) by 0.01 eV (0.6%), and more held layers by 0.04 eV (2.3%), where the percentages are of those energies' mean size.", "method": "Plane-wave PAW DFT in our DFT code. rev-vdW-DF2 made the structures and vibrations, from starts that learned potentials proposed, and r²SCAN+rVV10, optB88-vdW and RPBE are single points on those structures. optB88-vdW is close kin to rev-vdW-DF2, so their agreement shows little, and RPBE has no dispersion, so it binds large fragments too weakly. A star marks what is adsorbed. Each fragment is alone in its cell on a clean face, where a film that grows is crowded and rough. Energies are electronic, with no zero-point energy unless they say so. The slab is Al66Ta18, with its lowest 48 atoms held, in a cell of 1.40 nm² by 25 Å, with a dipole correction. Its k-mesh is 2×2 shifted for structures and 3×3 for energies, which are extrapolated from a Gaussian smearing of 0.2 eV. Each energy had a search for lower electronic states. rev-vdW-DF2's also tested for a magnet, and the other methods have spin only where it found one. Wavenumbers are with the slab held still, so by the reduced mass the stretch of a bond to one of its atoms is too low, by up to about half where that atom is much the lighter. Reactants and products are each at their lowest found, and apart, from runs that aren't among those timed here. For a metal complex that any cycle doses, a whole silane, H2, O2, O3 and N2O, that is only among the forms in which it lands from the gas. Free molecules and solids were relaxed in rev-vdW-DF2 too, in cells and meshes of their own, and each method has one cutoff for them and the slab. Atoms count as bonded within 1.22 times the sum of their covalent radii plus 0.1 Å, and hollows of different stacking aren't told apart.", "search": "The learned potential PET-MAD began 18 scans and 40 guesses with the bonds half made, and refined the lowest, which it also tried at 24 other places. Another learned potential climbed from 32 copies of the lowest tops. DFT tried 2 of the lowest paths, and a lower one may exist. Moves between sites and conformers are taken to be faster than the step. One calculator jumped between all these structures, which is the likely cause of any warning on its trajectory's energy.", "known_errors": ["Against 15 barriers of small molecules on Ru, Rh, Ir and NiAl, derived from measurements (three are those of functionals that match molecular beams, one of them RPBE), the mean absolute error was 0.41 eV (46% of the mean size) in rev-vdW-DF2, 0.50 (55%) in r²SCAN+rVV10, 0.35 (39%) in optB88-vdW and 0.16 (18%) in RPBE. On average rev-vdW-DF2 put the 7 from the gas 0.56 eV (77%) too low, the 5 splittings on the surface 0.29 eV (31%) too low and the 3 recombinations 0.28 eV (22%) too high. In rev-vdW-DF2, 29 differences between them of over 0.2 eV (0.87 on average) were 58% off, and 86% had the right sign. So rev-vdW-DF2 missed our pass mark (0.2 eV and 25%, with differences under 50% off and 85% right in sign). RPBE met it. Trends between faces are barely tested. No measured case had a halogen, a precursor or a large ligand, or was on Mo or a silicide.", "In all 26 whole reactions that were checked against tabulated enthalpies (of metal halides, carbonyls and RuO₄), all four methods put the way from the gaseous precursor to the film too far uphill, by a mean 1.6 to 1.9 eV a molecule (47% to 57% of the mean size). Their spread doesn't show this error, and how it's shared among the steps is unknown.", "A random 162 steps were searched again on PET-MAD alone, about three times as hard and from another seed. In rev-vdW-DF2 its top was over 0.1 eV lower (about 14% of a typical barrier) in 24, and that much higher in 11. Only 10 of the lower ones were converged saddles that lead to the products, and those were at most 0.5 eV lower.", "As a test of the program alone, VASP made r²SCAN+rVV10 single points on the same structures for 1099 steps of smaller fragments without spin. Its barriers differed from our DFT code's by a mean 0.004 eV (0.6% of their mean size), and by at most 0.03."], "outcome": "The top is a saddle that was converged on DFT's forces, with a negative curvature along its mode. DFT relaxations from its two sides gave the structures before and after it. Those could stop at 0.05 eV/Å, so either may be a shelf and no true minimum.", "top_above_the_reactants_eV": {"rev-vdW-DF2": 0.54, "r²SCAN+rVV10": 0.63, "optB88-vdW": 0.54, "RPBE": 0.44, "range": "0.19 eV, 35% of their mean size (0.09 eV without RPBE)"}, "top_above_the_free_molecule_eV": {"rev-vdW-DF2": -1.78, "r²SCAN+rVV10": -1.81, "optB88-vdW": -1.77, "RPBE": -1.01, "range": "0.80 eV, 50% of their mean size (0.04 eV without RPBE)", "signs": "agree"}, "reaction_energy_eV": {"rev-vdW-DF2": 0.48, "r²SCAN+rVV10": 0.56, "optB88-vdW": 0.5, "RPBE": 0.39, "range": "0.17 eV, 35% of their mean size (0.08 eV without RPBE)", "signs": "agree"}, "rates": {"about": "By transition-state theory, at kT/h over the highest in free energy of the top and the two sides, with no tunnelling, diffusion or count of equivalent paths. Where two fragments meet, a constant is per site, and is to be multiplied by both coverages. The adsorbate's atoms vibrate harmonically on a rigid slab, with imaginary modes and those under 50 cm⁻¹ raised to that, which understates the entropy of what is loosely bound.", "°C": [200, 300, 400], "forward": {"rev-vdW-DF2_zero_point_change_to_the_top_eV": -0.02, "rev-vdW-DF2_prefactor_over_the_top_at_300_°C_per_s": "1.1e+13", "log10_rate_constant_per_s": {"rev-vdW-DF2": [7.5, 8.5, 9.2], "r²SCAN+rVV10": [6.5, 7.7, 8.5], "optB88-vdW": [7.5, 8.5, 9.2], "RPBE": [8.5, 9.3, 9.9], "range": [2.0, 1.6, 1.4], "range_without_RPBE": [1.0, 0.8, 0.7]}}, "backward": {"rev-vdW-DF2_zero_point_change_to_the_top_eV": 0.0, "rev-vdW-DF2_prefactor_over_the_top_at_300_°C_per_s": "2.6e+12", "log10_rate_constant_per_s": {"rev-vdW-DF2": [11.8, 11.9, 12.0], "r²SCAN+rVV10": [11.7, 11.8, 11.9], "optB88-vdW": [12.0, 12.1, 12.2], "RPBE": [11.9, 12.0, 12.1], "range": [0.3, 0.3, 0.3], "range_without_RPBE": [0.3, 0.3, 0.3]}}, "from_the_gas": {"about": "Of an ideal gas that is trapped at every collision, and then either leaves or takes this step, on 15 sites a nm².", "collisions_per_site_and_s_at_10_Pa": [7000.0, 6400.0, 5900.0], "log10_chance_per_collision": {"rev-vdW-DF2": [0.0, 0.0, 0.0], "r²SCAN+rVV10": [0.0, 0.0, 0.0], "optB88-vdW": [0.0, 0.0, 0.0], "RPBE": [0.0, 0.0, 0.0], "range": [0.0, 0.0, 0.0], "range_without_RPBE": [0.0, 0.0, 0.0]}}}, "in_rev-vdW-DF2": {"apart": {"AlCl3*": "Al to 4 Al and 1 Ta; Cl to 1 Al (×2)", "AlCl2*": "Al to 4 Al and 1 Ta; Cl to 1 Al", "Cl*": "Cl to 2 Al"}, "along_the_path": {"before": {"eV_against_the_top_on_the_structures_mesh": -0.53, "parting_Al1–Cl2_Å": 2.34, "bonded": "Al to 4 Al and 1 Ta; Cl to 1 Al (×2)"}, "top": {"eV_against_the_top_on_the_structures_mesh": 0.0, "parting_Al1–Cl2_Å": 5.23, "bonded": "Al to 4 Al and 1 Ta; Cl to 1 Al (×3)"}, "after": {"eV_against_the_top_on_the_structures_mesh": -0.1, "parting_Al1–Cl2_Å": 5.97, "bonded": "Al to 4 Al and 1 Ta; Cl to 2 Al; Cl to 1 Al (×2)"}}, "at_the_top": {"bonds_to_the_slab_Å": {"Al1–Ta(s)": [2.6], "Al1–Al(s)": [2.91, 2.92, 2.95, 2.96], "Cl2–Al(s)": [2.21], "Cl3–Al(s)": [2.69], "Cl4–Al(s)": [2.76]}, "own_bonds_Å": {"Al1–Cl3": 2.21, "Al1–Cl4": 2.2}, "bader_charge_e": -1.22, "bader_charges_e": {"Al1": 1.28, "Cl2": -0.83, "Cl3": -0.84, "Cl4": -0.83}, "work_function_eV": {"clean": 4.01, "with_it": 4.62}, "d_band_centre_of_the_bonded_atoms_when_clean_eV": 0.47, "largest_move_of_a_slab_atom_Å": 0.21, "wavenumbers_cm-1": "23i 33 52 53 61 115 119 149 201 276 420 442", "structure_Å": "Al1 0.00 0.00 1.37; Cl2 -4.59 -2.32 2.35; Cl3 -1.18 1.39 2.61; Cl4 1.19 -1.33 2.65; Ta(s) 0.01 0.00 -1.24; Al(s) -1.41 2.18 0.05; Al(s) 1.41 -2.18 0.04; Al(s) 1.41 2.18 -0.04; Al(s) -1.37 -2.20 -0.06; Al(s) -4.06 -2.14 0.21"}}, "run_times": ["a search for a fragment's poses with the learned potential PET-MAD (88 atoms): 585 s on 16 vCPUs (Intel Xeon).", "a search for a step's saddles with the learned potential PET-MAD (88 atoms): 531 s on 16 vCPUs (AMD EPYC).", "rev-vdW-DF2 search for a saddle and its ends in our DFT code, with the learned potential PET-MAD choosing the steps, 2 runs (88 atoms): 184 to 1,933 s each on 16 vCPUs (AMD EPYC).", "rev-vdW-DF2 relaxation of a slab in our DFT code (84 atoms): 35 s on 16 vCPUs (AMD EPYC).", "rev-vdW-DF2 single point on a slab in our DFT code, with a search for lower electronic states, 3 runs (84 to 88 atoms): 18 to 530 s each on 16 vCPUs (AMD EPYC, Intel Xeon).", "r²SCAN+rVV10 single point on a slab in our DFT code, with a search for lower electronic states, 2 runs (84 to 88 atoms): 126 to 236 s each on 16 vCPUs (AMD EPYC).", "optB88-vdW single point on a slab in our DFT code, with a search for lower electronic states, 2 runs (84 to 88 atoms): 29 to 119 s each on 16 vCPUs (AMD EPYC, Intel Xeon).", "RPBE single point on a slab in our DFT code, with a search for lower electronic states, 2 runs (84 to 88 atoms): 28 to 38 s each on 16 vCPUs (AMD EPYC).", "searches for saddles and their ends with a learned potential, and not DFT (88 atoms): 27 s on one shared H100.", "rev-vdW-DF2 force constants of an adsorbate by finite differences in our DFT code (88 atoms): 1,107 s on 16 vCPUs (Intel Xeon)."]}